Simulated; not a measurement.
{"formula": "BiRhTe", "space_group": "Pmn2_1", "property": "orbital make-up of the electronic states", "method": {"name": "r²SCAN, with Löwdin's projections of the states", "program": "our DFT code", "known_error": "In our tests on 61 crystals, our DFT code and VASP agreed within 0.05 eV on a centre and 1 point on a share nine times in ten, but another choice of orbitals often changes a share by 10 to 60% of itself, and typically moves a centre by 0.1 eV, or by 0.3 for an early metal's d and 0.7 for a metal's p."}, "notes": ["Our DFT code projects the states on free atoms' orbitals, made orthogonal by Löwdin's method, and our own script averages over energy, so counts and shares are approximate.", "A shell's centre is the mean energy of the middle 80% of its filled states, over all its element's atoms, and its marks are the means around their 10% and 90% points. Its count includes its share of the bonds, so a formally empty shell has one too.", "Energies are from the Fermi level, and states are counted down to −12 eV, or −17 for Bi 6s, Bi 6p, Te 5s and Te 5p. A shell may have gaps between its marks, so its centre is a mean and needn't be a level. Weight in a distant band can pull a mark far out, and the centre too.", "Densities of states are of both spins, and are converged to about 5%, except beside narrow peaks and in dips. Those at the Fermi level are averaged over about 0.1 eV, so beside a steep edge they take in its tail.", "The rest of the states lies in shells that aren't named, such as most elements' outer s, or in no orbital, as between the atoms. Most metals' empty p shells aren't projected on, so their neighbours' counts and shares take in part of that weight.", "These states are calculated without spin–orbit coupling, which would split Bi 6p and Te 5p."], "structure": {"cell": {"a": 4.072, "b": 5.495, "c": 6.571}, "sites": [["Bi", "2a", 0, 0.0242, 0], ["Rh", "2a", 0, 0.2626, 0.3609], ["Te", "2a", 0, 0.4606, 0.727]], "relaxed_in": "r²SCAN", "starting_structure": "a calculated one from the Alexandria database"}, "values": {"filled_shells": {"Bi 6s": {"electrons_per_atom": 1.8, "centre_eV": -11.24, "lower_mark_eV": -12.8, "upper_mark_eV": -7.8}, "Bi 6p": {"electrons_per_atom": 3.0, "centre_eV": -3.22, "lower_mark_eV": -6.5, "upper_mark_eV": -1.1}, "Rh 4d": {"electrons_per_atom": 8.4, "centre_eV": -2.81, "lower_mark_eV": -4.7, "upper_mark_eV": -1.5}, "Te 5s": {"electrons_per_atom": 1.8, "centre_eV": -11.96, "lower_mark_eV": -13.1, "upper_mark_eV": -8.1}, "Te 5p": {"electrons_per_atom": 4.1, "centre_eV": -3.75, "lower_mark_eV": -5.8, "upper_mark_eV": -1.1}}, "states_at_the_fermi_level_per_eV_per_atom": 0.22, "mean_states_per_eV_per_atom_in_ranges_from_the_fermi_level": {"−1.5 to 0 eV": 0.48, "−0.3 to 0 eV": 0.2, "0 to 0.3 eV": 0.34, "0 to 1.5 eV": 0.42}, "shares_at_the_fermi_level_percent": {"Rh 4d": 39, "Te 5p": 29, "Bi 6p": 20, "Bi 6s": 5, "Te 5s": 4, "the rest": 3}, "states_at_the_fermi_level_per_eV_per_atom_of_its_element": {"Bi 6s": 0.031, "Bi 6p": 0.13, "Rh 4d": 0.26, "Te 5s": 0.029, "Te 5p": 0.2}}, "ground_state": {"method": "r²SCAN", "program": "our DFT code", "energy_above_hull_meV_per_atom": 0, "magnetic_order": "none"}, "notes_on_the_results": {"notes": ["Within 1.5 eV of the Fermi level the density of states, per eV and atom and averaged over about 0.1 eV, is highest (1.06) at the lower end of that range. Within 1.5 eV of the Fermi level it is lowest (0.19) at −0.20 eV."]}, "run_times": {"this_property": ["Our DFT code, r²SCAN single point with density of states (6 atoms, 378 k-points, 1,920-point k-mesh for the density of states): 32 s on 16 vCPUs (AMD EPYC)."]}}